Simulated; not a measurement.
{"formula": "Mg2V2O7", "space_group": "P-1", "property": "point defect", "of": {"defect": "F on O's site", "site": ["O", "2i", 0.1325, 0.4599, 0.7863]}, "method": {"name": "HSE06 supercell at one k-point, with the atoms relaxed from where r²SCAN left them after a search in PBEsol, and corrected for its size, with r²SCAN's changes of energy in a larger supercell of 176 atoms", "program": "VASP 6.6.1, with our DFT code for the band gap and the permittivities, and pydefect 0.10.1 for the correction", "known_error": "Twenty donors' levels were 0.13 eV from measured ones on average, but the eight deeper than 0.1 eV were 0.3 off and the worst 1.2; those tests had no larger supercell and no relaxation in the hybrid."}, "notes": ["Only the nearest neighbours are listed, so longer bonds may be left out. An element's sites are numbered in the order in which the structure lists them.", "In such a compound of V, HSE06's gap may be too wide as well as too narrow, and the levels' depths err with it.", "The remaining notes are on the crystal's structure and ground state.", "A real form can lie above another if it is made at high pressure or temperature. DFT can also misrank two forms, as r²SCAN puts rutile above anatase, and hcp Co above bcc.", "In our tests on thirteen oxides of pentavalent V, the gap in r²SCAN was from 13% narrower than the measured one to 30% wider, and more often wider."], "values": {"host_band_gap_eV": 4.47, "stable_charges": [1, 0], "transition_levels": [{"charges": "+1/0", "above_valence_band_eV": 2.47, "below_conduction_band_eV": 2.0}], "capture_of_a_carrier": {"charge_before": 0, "captures": "hole", "zero_phonon_line_eV": 2.47, "relaxation_energy_eV": 1.34, "mean_phonon_energy_meV": 78, "huang_rhys_factor": 17.2, "classical_barrier_to_nonradiative_capture_eV": 0.24, "emission_peak_if_radiative_eV": 1.13, "emission_width_at_300_K_eV": 0.8}}, "structure": {"cell": {"a": 4.93, "b": 5.407, "c": 10.593, "alpha": 101.01, "beta": 102.38, "gamma": 98.56}, "sites": [["Mg", "2i", 0.012, 0.2896, 0.084], ["Mg", "2i", 0.0738, 0.2869, 0.5832], ["V", "2i", 0.3575, 0.2905, 0.8634], ["V", "2i", 0.4621, 0.1524, 0.3598], ["O", "2i", 0.1325, 0.4599, 0.7863], ["O", "2i", 0.1925, 0.0784, 0.933], ["O", "2i", 0.2095, 0.0543, 0.4379], ["O", "2i", 0.2642, 0.6147, 0.5402], ["O", "2i", 0.2929, 0.5813, 0.0449], ["O", "2i", 0.317, 0.2636, 0.2345], ["O", "2i", 0.3981, 0.1193, 0.7096]], "relaxed_in": "r²SCAN", "starting_structure": "a measured one from the Crystallography Open Database"}, "ground_state": {"method": "r²SCAN", "program": "our DFT code", "energy_above_hull_meV_per_atom": 9, "magnetic_order": "none"}, "notes_on_the_results": {"notes": ["Charges from +1 to −1 were calculated, in a supercell of 88 atoms whose images lie 10.5 Å apart. There, at one mean-value k-point, away from Γ, VASP relaxed 37 defect structures with PBEsol, and then, with r²SCAN, the best at each charge that the defect held. A relaxation stops, often at its first step in the second functional, once it is predicted to gain under 4 meV more in the first or 8 meV in the second, and that gain is counted. One that runs out of steps may have up to 50 meV left. The size correction (after Kumagai and Oba) uses a static permittivity of 7.6 to 18.7 by axis. Each of three sites of O had its own search through the charges. The numbers here are for the site O1, on which the defect costs least in r²SCAN, to within 0.05 eV, at a charge of 0. Of the seven sites that O has, only three were calculated.", "VASP then relaxed the perfect cell and three of the defect's structures in HSE06, on the same lattice. The perfect cell's atoms moved by up to 0.03 Å, which gained 0.28 eV, and the defect's structures were given the same moves beforehand. The valence-band top is the perfect cell's highest level, moved by r²SCAN's step from its k-point to the true top. The gap of 4.47 eV is HSE06's by our DFT code on r²SCAN's structure, plus the 0.15 eV by which relaxing widened it at the cell's k-point.", "With r²SCAN, VASP also relaxed the states that are stable or nearly so in a larger supercell, of 176 atoms whose images lie 13.2 Å apart, and corrected them likewise. That changed their energies by −0.01 eV at +1, −0.01 eV at 0 and +0.01 eV at −1. HSE06 wasn't run in that cell, and its energies at those charges are given the same changes.", "As the Fermi level rises through the gap, the defect's charge goes from +1 to 0. (+1/0) lies 2.47 eV above the valence-band top and 2.00 eV below the conduction-band bottom. No negative state was found to be stable in the gap (though the crossing (0/−1) lies only 0.04 eV inside the conduction band).", "Counting from the valence-band top, the study from r²SCAN's energies, in HSE06's gap of 4.32 eV on r²SCAN's structure, has (+1/0) at 2.78 eV; (0/−1) at 4.18 eV.", "At a charge of +1, it has 1 V at 1.97 Å and 2 Mg at 2.08 to 2.12 Å, where O had 1 V at 1.70 Å and 2 Mg at 2.06 to 2.12 Å. At a charge of 0, with one unpaired electron and 90% of the atoms' spin on one V, it has 1 V at 1.96 Å and 2 Mg at 2.09 Å, where O had 1 V at 1.70 Å and 2 Mg at 2.06 to 2.12 Å.", "The defect's own relaxation in HSE06 gained 0.04 eV at +1, 0.04 eV at 0 and 0.42 eV at −1.", "At a charge of 0 the defect can capture a hole from the valence-band top, which frees 2.47 eV. The atoms then move, by 3.2 amu^½ Å in mass-weighted distance, and give 1.34 eV to phonons, so the emission peaks at 1.13 eV. Of that relaxation, 0.34 eV is the correction for the cell's size, mostly for the ions' polarisation beyond it. The motion and its forces are only those within the cell. By the forces that set off that motion, the phonons' mean energy is 78 meV, and so the Huang–Rhys factor is 17. That makes the band 0.76 eV wide at half its height in the cold, and 0.80 eV at 300 K. The two states' parabolas cross 0.24 eV up, which is the classical barrier to capture without light. Any error in HSE06's gap passes into these energies. Stiff modes rule the phonons' mean energy, so the Huang–Rhys factor is a lower bound. In our one test, HSE06 put the emission of C in GaN 0.6 eV too low.", "The levels on the other sites are only for information, and are from r²SCAN's energies in the first supercell, counted from HSE06's valence-band top. On O6 it costs 0.29 eV more in mid-gap, and has (+1/0) at 2.84 eV; (0/−1) at 3.62 eV, though not all of that is settled. On O5 it costs 0.28 eV more in mid-gap, and has (+1/0) at 2.85 eV.", "The remaining notes are on the crystal's structure and ground state.", "The crystal lies 9 meV per atom above another structure of this formula, a measured one (COD 9009746) in space group P2_1/c."]}, "run_times": {"this_property": ["Our DFT code, r²SCAN single point (22 atoms, 40 k-points): 23 s on 4 vCPUs (Intel Xeon).", "Our DFT code, HSE06 single point with band energies (22 atoms, 24 k-points, bands at 5 k-points): 97 s on 16 vCPUs (AMD EPYC).", "Our DFT code, r²SCAN single point with band energies (22 atoms, 84 k-points, bands at 4 k-points): 7 s on 16 vCPUs (AMD EPYC).", "Our DFT code, r²SCAN DFPT Γ-point phonons, permittivity and Born charges with their ground state (22 atoms, 40 k-points, further k-points of its own for the field's response): 5 s on one H100 GPU.", "pydefect, finite-size charge corrections, 43 runs: 2 to 3 s each on 4 vCPUs (AMD EPYC), summing to 96 s.", "Its runs, timed or not, include those on the perfect crystal, and the semilocal search for the defect's structures."]}}